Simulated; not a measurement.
{"formula": "Hg2ZnTe3", "space_group": "Cc", "property": "point defect", "of": {"defect": "Al on Zn's site"}, "method": {"name": "HSE06 supercell at one k-point, with the atoms held where r²SCAN+rVV10 left them after a search in PBEsol, and corrected for its size", "program": "VASP 6.6.1, with our DFT code for the band gap and the permittivities, and pydefect 0.10.1 for the correction", "known_error": "Twenty donors' levels were 0.13 eV from measured ones on average, but the eight deeper than 0.1 eV were 0.3 off and the worst 1.2."}, "notes": ["A shallow level's depth isn't the hybrid's own, since the model takes its mass and permittivity from the study in r²SCAN.", "The remaining notes are on the crystal's structure and ground state.", "With spin–orbit coupling a gap in r²SCAN+rVV10 is usually too narrow, so it needn't be nearer the real one than the gap without."], "caution": "Some of these results are doubtful; see the notes after them.", "values": {"host_band_gap_eV": 0.66, "stable_charges": [1, 0], "further_charges_may_be_stable": true, "transition_levels": [{"charges": "+1/0", "above_valence_band_eV": 0.66, "below_conduction_band_eV": 0.0, "kind": "shallow donor"}]}, "structure": {"cell": {"a": 7.79, "b": 13.539, "c": 7.785, "beta": 109.25}, "sites": [["Hg", "4a", 0, 0.0847, 0], ["Hg", "4a", 0.0037, 0.2551, 0.4996], ["Zn", "4a", 0.0009, 0.42, 0.9984], ["Te", "4a", 0.1163, 0.4261, 0.3588], ["Te", "4a", 0.1212, 0.2603, 0.8824], ["Te", "4a", 0.1428, 0.0846, 0.3833]], "relaxed_in": "r²SCAN+rVV10", "starting_structure": "a calculated one from the Alexandria database"}, "ground_state": {"method": "r²SCAN+rVV10", "program": "our DFT code", "energy_above_hull_meV_per_atom": 5, "magnetic_order": "none"}, "notes_on_the_results": {"notes": ["Charges from +1 to −1 were calculated, in a supercell of 48 atoms whose images lie 11.9 Å apart. There, at one mean-value k-point, away from Γ, VASP relaxed ten defect structures with PBEsol, and then, with r²SCAN+rVV10, the best at each charge that the defect held. A relaxation stops, often at its first step in the second functional, once it is predicted to gain under 4 meV more in the first or 8 meV in the second, and that gain is counted. One that runs out of steps may have up to 50 meV left. The size correction (after Kumagai and Oba) uses a static permittivity of 16.3 to 16.6 by axis, from our DFT code's perturbation theory with r²SCAN. That functional gives this crystal a direct gap of only 0.23 eV, so the permittivity is a rough one, from a coarse k-mesh that avoids the points of high symmetry.", "VASP then ran HSE06 on two of the defect's structures and on the perfect cell, with the atoms held. Those are the states that were stable in r²SCAN or might become so, and the hybrid hasn't tested any other charge. The valence-band top is the perfect cell's highest level, moved by r²SCAN's step from its k-point to the true top, and the gap of 0.7 eV is HSE06's by our DFT code. Spin–orbit coupling is left out, and may narrow that gap by up to a few tenths of an eV.", "As the Fermi level rises through the gap, the defect's charge goes from +1 to 0. (+1/0) is shallow: no deeper state of its electron was found, and a hydrogen-like model with a calculated band mass of 0.057 free-electron masses binds it by under 0.01 eV. No negative state was found to be stable in the gap.", "Counting from the valence-band top, the study from r²SCAN+rVV10's energies, in the same gap, has (+1/0) shallow, under 0.01 eV from the conduction-band bottom by a hydrogen-like model.", "At a charge of +1, it has 4 Te at 2.65 Å, where Zn had 4 Te at 2.64 Å.", "In HSE06 some of the charge is in a band at a charge of 0, so that state is left out.", "At a charge of −1 the extra electrons spread widely from each of the search's usual starting structures that settled in PBEsol, whose conduction band lies too low. So four distorted starting structures were relaxed again at a k-point where that band lies 0.16 eV higher. None gave a settled structure with those electrons localised in the gap. A DX centre isn't ruled out.", "These further numbers aren't settled. A state at a charge of 0 isn't counted, since some of the charge is in a band. If it is counted, then by HSE06's own states, at +1 and 0, (+1/0) lies 0.97 eV inside the conduction band. The energy of so spread an electron depends on the cell. At its one k-point, the perfect crystal's lowest empty level lies 1.20 eV above the conduction-band bottom, and the electron gains up to 0.08 eV by exchange with itself.", "With so narrow a gap in r²SCAN the bands are far from parabolic, so the band mass is rough, and so is a shallow level's depth. Only the nearest neighbours are listed, so longer bonds may be left out.", "The remaining notes are on the crystal's structure and ground state.", "In r²SCAN+rVV10, a gap as narrow as this crystal's is often half the real one, or less."]}, "run_times": {"this_property": ["Our DFT code, r²SCAN single point, 2 runs (12 atoms): 32 s (3×3×3 k-mesh) and 72 s (108 k-points) on 4 vCPUs (Intel Xeon).", "Our DFT code, r²SCAN single point with band energies, 4 runs (12 atoms): from 21 s (60 k-points, bands at 4 k-points) to 75 s (4×4×4 k-mesh, bands at 94 k-points) on 4 vCPUs, summing to 2.6 min.", "Our DFT code, HSE06 single point (12 atoms, 36 k-points): 1.7 min on 16 vCPUs (AMD EPYC).", "Our DFT code, HSE06 single point with band energies (12 atoms, 36 k-points, bands at 5 k-points): 4.6 min on 16 vCPUs (Intel Xeon).", "Our DFT code, r²SCAN DFPT permittivity and Born charges with their ground state (12 atoms, 3×3×3 k-mesh): 14 min on 4 vCPUs (AMD EPYC 9R45).", "Our DFT code, r²SCAN DFPT Γ-point phonons with their ground state (12 atoms, 3×3×3 k-mesh): 3.7 min on one H100 GPU.", "pydefect, finite-size charge corrections, 10 runs: 1 to 5 s each on 4 vCPUs (AMD EPYC), summing to 25 s.", "Its runs, timed or not, include those on the perfect crystal, and the semilocal search for the defect's structures."]}}